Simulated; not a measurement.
{"formula": "CaPbI4", "space_group": "C2/m", "property": "Bader charges", "method": {"name": "r²SCAN+rVV10, with Bader's analysis of the density", "program": "our DFT code", "known_error": "In our tests on over 100 crystals, our DFT code's and VASP's mean charges of an element differed by 0.01 e in the median, and by about 0.3 e at most, in perchlorates, where our DFT code's match a calculation with all the electrons."}, "notes": ["Sites are numbered by element in the order of the structure's list, and are given only where an element's atoms differ by 0.05 e or more.", "A Bader charge is not an oxidation state: in a salt it's usually smaller, and in an alloy it also counts how the atoms share the space.", "Our own script averages the atoms' charges, and gives any maximum of the density on a bond between two like atoms of a non-metal or metalloid to those atoms.", "The values leave out spin–orbit coupling.", "The remaining notes are on the crystal's structure and ground state.", "Without spin–orbit coupling, the gap in r²SCAN+rVV10 of a halide of Tl or Pb is typically about 10% too narrow.", "With spin–orbit coupling a gap in r²SCAN+rVV10 is usually too narrow, so it needn't be nearer the real one than the gap without."], "values": {"mean_charges_e": {"Ca": 1.52, "Pb": 1.0, "I": -0.63}, "charges_of_unlike_sites_e": {"I1": -0.58, "I2": -0.67}, "mean_basin_volumes_Å3": {"Ca": 14.7, "Pb": 26.6, "I": 51.3}}, "structure": {"cell": {"a": 15.999, "b": 4.51, "c": 7.888, "beta": 119.18}, "sites": [["Ca", "2a", 0, 0, 0], ["Pb", "2d", 0, 0.5, 0.5], ["I", "4i", 0.1311, 0, 0.8072], ["I", "4i", 0.3718, 0, 0.7138]], "relaxed_in": "r²SCAN+rVV10", "starting_structure": "a calculated one from the Materials Project"}, "ground_state": {"method": "r²SCAN+rVV10", "program": "our DFT code", "energy_above_hull_meV_per_atom": 1, "magnetic_order": "none"}, "run_times": {"this_property": ["Our DFT code, r²SCAN+rVV10 single point with Bader charges (6 atoms, 200 k-points): 47 s on 4 vCPUs (Intel Xeon)."]}}